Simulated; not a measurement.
{"formula": "SrF2", "space_group": "Fm-3m", "property": "the electronic and static permittivities, Born charges and optical vibrations at Γ", "method": {"name": "the dielectric response, starting from the crystal as relaxed in r²SCAN+rVV10", "program": "our DFT code", "run_in": "r²SCAN+rVV10", "as_run": ["Our DFT code calculated the response to a field by perturbation theory in r²SCAN, and the vibrations at Γ from displacements in r²SCAN+rVV10, for the relaxed crystal."], "by_quantity": ["birefringence: r²SCAN, of the electrons alone, at long wavelengths; in size", "electronic permittivity: r²SCAN", "refractive index: r²SCAN, of the electrons alone, at long wavelengths"], "in_general": "Perturbation theory gives the electronic permittivity and, except in most magnets, the Born charges. Where it can't take the ground state's functional, another stands in. Harmonic vibrations give the ions' part. Against measurements, r²SCAN's electronic permittivity was typically 5% off (HSE06's 2%), at worst 31% high or 66% low, and the top frequency 3%. Across 120 crystals, r²SCAN's static permittivity was typically 4% off below 20, and 21% above. Our DFT code gives the electrons' response and force constants. A repeat uses VASP. Our own scripts take slopes where runs give only forces or Berry phases, impose symmetry and sum rules, find the modes, and apply Gonze and Lee's formulas."}, "notes": ["Our DFT code calculated the response to a field by perturbation theory in r²SCAN, and the vibrations at Γ from displacements in r²SCAN+rVV10, for the relaxed crystal."], "structure": {"cell": {"a": 5.765}, "sites": [["Sr", "4a", 0, 0, 0], ["F", "8c", 0.25, 0.25, 0.25]], "relaxed_in": "r²SCAN+rVV10", "starting_structure": "a measured one from the Crystallography Open Database"}, "values": {"electronic_permittivity": "2.17 (in r²SCAN)", "static_permittivity": 6.4, "refractive_index": "1.473 (in r²SCAN)", "birefringence": "0 (in r²SCAN)", "lowest_optical_vibration_at_Γ_in_cm⁻¹": 229, "highest_vibration_at_Γ_without_the_longitudinal_shift_in_cm⁻¹": 295, "highest_vibration_at_Γ_with_the_longitudinal_shift_in_cm⁻¹": 394}, "notes_on_the_results": {"notes": ["Electronic permittivity ε∞, with the ions held: 2.17. Well below the gap and above the vibrations, the mean gives a refractive index of 1.473.", "Born charges in e, as means over directions: Sr +2.40, F −1.20.", "Static permittivity, with the ions free and the cell held: 6.40. The ions' part comes from the vibration at 229 cm⁻¹, whose kinetic energy is 70% F and 30% Sr.", "Optical vibrations at Γ, without the longitudinal shift, in cm⁻¹: 229* (×3), 295 (×3). Those marked * are infrared-active. The lowest one's kinetic energy is 70% F and 30% Sr, and the highest one's 100% F. With the field that a long polar wave brings, the highest frequency in any direction is 394 cm⁻¹, and that vibration's kinetic energy is 70% F and 30% Sr."]}, "run_times": {"this_calculation": ["Our DFT code, r²SCAN+rVV10 finite-difference Γ-point phonons with their ground state (3 atoms, 6×6×6 k-mesh): 36 s on 4 vCPUs (Intel Xeon).", "Our DFT code, r²SCAN DFPT permittivity and Born charges with their ground state (3 atoms, 6×6×6 k-mesh): 5 s on 4 vCPUs (Intel Xeon).", "Together these used 2.7 vCPU-minutes."]}}